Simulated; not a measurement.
{"formula": "Rh2Ga13", "space_group": "P-1", "property": "relaxed structure and formation energy", "method": {"name": "r²SCAN", "program": "dft", "known_error": "On alloys and other crystals with few anions or none in our tests, it missed measured formation enthalpies by 0.05 eV per atom and volumes by 1.5% on average. Its competing phases and elements may have used any of our builds. Put on one zero, their energies agreed within 0.13 meV per atom in nine of ten, but about one magnetic run in fifty ended in another state."}, "notes": ["The hull is built from a list of measured and predicted phases of these elements, in the same method. Most of those were relaxed by a learned potential and then loosely by DFT, which in a few left the potential's cell as it was.", "In our tests the cohesive energies of 22 transition metals missed by 0.4 eV per atom on average, and a compound carries its elements' errors in proportion.", "The states at the Fermi level are averaged over about 0.1 eV.", "A label such as Ga1 counts that element's sites, in the structure's order.", "The formation energy is relative to fcc Rh and α-Ga.", "Our list of phases has no other structure of this formula, so none was compared."], "values": {"formation_energy_eV_per_atom": -0.165, "energy_above_hull_meV_per_atom": 92, "cohesive_energy_eV_per_atom": 3.35, "band_gap_eV": 0.0, "states_at_fermi_level_per_eV_per_atom": 0.23, "unenhanced_sommerfeld_coefficient_mJ_per_K2_per_mol_of_atoms": 0.55, "density_g_per_cm3": 7.09, "volume_Å3_per_atom": 17.37, "magnetic_order": "none", "dimensions_of_bonding": 3, "is_polar": false, "nearest_neighbours_Å": {"Rh–Ga": 2.46, "Ga–Ga": 2.55}, "neighbours": {"Rh": "9 Ga at 2.46 to 2.97 Å", "Ga1": "2 Rh at 2.46 Å and 8 Ga (4 at 2.71 to 2.77 and 4 at 3.22 to 3.23 Å)", "Ga2 and Ga6": "2 Rh at 2.52 to 2.68 Å and 6 Ga at 2.55 to 2.89 Å", "Ga3": "10 Ga at 2.60 to 3.27 Å", "Ga4": "2 Rh at 2.64 and 2.97 Å and 8 Ga at 2.73 to 3.07 Å", "Ga5 and Ga7": "1 Rh at 2.50 to 2.55 Å and 9 Ga at 2.55 to 3.31 Å"}, "lowest_mixture_of_other_formulas": [{"formula": "Rh4Ga21", "space_group": "Cmce", "share_of_atoms": 0.833, "formation_energy_eV_per_atom": -0.308, "structure_is_from": "the Materials Project"}, {"formula": "Ga", "share_of_atoms": 0.167}], "energy_above_that_mixture_meV_per_atom": 92}, "structure": {"cell": {"a": 5.235, "b": 6.625, "c": 7.8, "alpha": 76.08, "beta": 83.28, "gamma": 90.37}, "sites": [["Rh", "2i", 0.212, 0.0838, 0.6914], ["Ga", "1a", 0, 0, 0], ["Ga", "2i", 0.0326, 0.207, 0.3956], ["Ga", "2i", 0.2219, 0.4643, 0.0993], ["Ga", "2i", 0.2597, 0.7811, 0.2716], ["Ga", "2i", 0.2515, 0.4341, 0.7545], ["Ga", "2i", 0.4636, 0.7808, 0.5783], ["Ga", "2i", 0.4574, 0.838, 0.9149]], "relaxed_in": "r²SCAN", "before_relaxation": {"source": "a calculated one from the Alexandria database", "space_group": "P-1", "cell": {"a": 5.351, "b": 6.677, "c": 7.934, "alpha": 75.76, "beta": 82.37, "gamma": 89.69}, "sites": [["Rh", "2i", 0.2051, 0.0808, 0.6894], ["Ga", "1a", 0, 0, 0], ["Ga", "2i", 0.0459, 0.2062, 0.3872], ["Ga", "2i", 0.2235, 0.4745, 0.0925], ["Ga", "2i", 0.2428, 0.7615, 0.2833], ["Ga", "2i", 0.2667, 0.4284, 0.7512], ["Ga", "2i", 0.4591, 0.7825, 0.5743], ["Ga", "2i", 0.4702, 0.8508, 0.9059]]}}, "notes_on_the_results": {"notes": ["DFT reaches this structure both by itself and after a learned potential has taken the relaxation's first steps. No distortion of lower symmetry was looked for, except any that an order of spins or orbitals brings, so the crystal may be unstable against one.", "No lower state came from starting with parallel or opposed spins."]}, "run_times": {"relaxation_and_ground_state": ["The learned potential PET-MAD, first guess at the structure, which DFT may not use (15 atoms): 14 s on 4 vCPUs (AMD EPYC).", "r²SCAN single point, 2 runs (15 atoms, 36 k-points, spin-polarised): 29 s each on 4 vCPUs (Intel Xeon).", "r²SCAN single point, 11 runs: from 11 s (15 atoms, 144 k-points, light settings) to 49 s (30 atoms, 72 k-points, spin-polarised, light settings) on 16 vCPUs, summing to 5.1 min.", "r²SCAN relaxation, 4 runs (15 atoms): from 15 s (60 k-points, 5 steps) to 2.0 min (168 k-points, 10 steps) on 16 vCPUs (Intel Xeon), summing to 4.4 min.", "r²SCAN single point with band energies (15 atoms, 180 k-points, bands at 466 k-points): 40 s on 16 vCPUs (Intel Xeon).", "Together these used 2.8 vCPU-hours."]}}